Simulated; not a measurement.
{"formula": "Ag2Br3Cl6", "space_group": "C2/c", "property": "band gap", "method": {"name": "HSE06, without phonons or spin–orbit coupling", "program": "dft", "known_error": "In our tests HSE06 closed several narrow gaps, of up to 0.3 eV, and an optical one of 0.75 eV. A zero can also be false where the real crystal has a lower symmetry."}, "notes": ["The calculation keeps the crystal's symmetry, so it could miss a gap that needs orbitals or charges to order, or atoms to pair."], "caution": "The crystal's structure or ground state is in some doubt; see the notes after the results.", "values": {"band_gap_eV": 0.0}, "structure": {"cell": {"a": 11.242, "b": 6.875, "c": 15.827, "beta": 107.38}, "sites": [["Ag", "8f", 0.0762, 0.2524, 0.003], ["Br", "4e", 0, 0.1074, 0.25], ["Br", "8f", 0.1644, 0.3926, 0.7508], ["Cl", "8f", 0.056, 0.104, 0.4081], ["Cl", "8f", 0.1315, 0.3908, 0.5962], ["Cl", "8f", 0.2092, 0.3993, 0.9097]], "relaxed_in": "r²SCAN+rVV10", "starting_structure": "a calculated one from the Alexandria database"}, "ground_state": {"method": "r²SCAN+rVV10", "program": "dft", "energy_above_hull_meV_per_atom": 31, "band_gap_eV": 0.0, "magnetic_order": "none"}, "notes_on_the_results": {"notes": ["The remaining notes are on the crystal's structure and ground state.", "Started from a learned potential's guess instead, DFT relaxes the crystal into another form, with space group C2/c and 25.61 Å³ per atom, which is 9 meV per atom lower, and which the energy above the hull doesn't count.", "The ground state's Fermi level lies about 0.3 eV below a gap of about 1.1 eV, with 2 holes between them for every 22 atoms.", "By the formula's charges, there are holes on its Ag or its anions, which r²SCAN+rVV10 may spread too far. So the real crystal may have moments or a gap, as most other salts with such holes do in our calculations."]}, "run_times": {"this_property": ["HSE06 single point with band energies (22 atoms, 36 k-points, bands at 7 k-points): 31 s on 32 vCPUs (AMD EPYC).", "HSE06 single point (22 atoms, 36 k-points): 19 s on 32 vCPUs (AMD EPYC).", "Together these used 27 vCPU-minutes."]}}